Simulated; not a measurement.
{"material": "amorphous SiO₂/largely crystalline HfO₂ with an oxide layer of 75% Ce and 25% Lu", "family": "dipole layers between amorphous silica and largely crystalline hafnia", "design": {"dopant": "Lu", "codopant": "Ce", "share": 75}, "added_cations_1e14_per_cm2": {"Ce": 5.44, "Lu": 1.81}, "method": "Learned potentials made this structure. NEP89 quenched the two films, and PET-MAD relaxed them, and then, with every mass set to 25 u, melted the middle of the stack at 5000 K, held it at 3200 K for 4.5 ps, cooled it to 1400 K in 9 ps and then to 100 K, and relaxed it. r²SCAN at 500 eV (PAW, Γ point, dipole correction) then relaxed it for up to 12 steps, towards 0.12 eV/Å. Atoms tagged 0 stayed where the potentials put them, and those tagged 2 moved as one body. The undoped stacks' and crystalline oxides' values were calculated beforehand in the DFT code, with the same PAW files. A threshold shift is the vacuum step of a blank, which is the same stack with a layer of HfO₂, less this stack's.", "check_against_measurements": "This method missed its check: for six elements, differences between mean shifts were 0.32 V off, where 0.25 was allowed and predicting no change gives 0.44. That supports a large change's direction, and not its size. The other quantities are unchecked. No measured shift was compared for Ce. No measured shift was compared for Lu.", "limits": "There is no silicon channel, gate metal or fixed charge, and the layer was put at the interface by hand. The potentials have no explicit long-range electrostatics. PET-MAD's energies favour large dipoles more than r²SCAN's do, so it probably exaggerates differences between layers. The slab's free faces can set its gap. The melt's height is fixed by an assumed volume for each oxide, which the added thickness mostly repeats.", "note": "This is one small glass. Its step scatters from glass to glass by 0.6 to 1.2 V, depending on the layer, so only the mean of many is a prediction. A state's shares are as the DFT code divides it among the atoms, and another division would give other shares.", "zero_of_the_shifts": "The blank only adds HfO₂ to HfO₂, which should shift nothing, yet its vacuum step lies 0.26 ± 0.05 V from that of the stack with no layer, for an unknown cause. So the zero of these shifts is unsure by about that much, and those from the blank were mostly more negative than the measured ones.", "threshold_shift_of_all_cells_V": {"mean": -0.427, "standard_error": 0.062, "cells": 127, "mean_from_the_stack_with_no_layer": -0.159}, "r2SCAN": {"vacuum_step_hafnia_less_silica_eV": -1.44, "slab_gap_eV": 0.593, "highest_filled_state_shares": {"Si": 0.0, "O": 0.95, "Hf": 0.05, "Lu": 0.0, "Ce": 0.0}, "lowest_empty_state_shares": {"Si": 0.0, "O": 0.03, "Hf": 0.0, "Lu": 0.0, "Ce": 0.97}, "threshold_shift_V": -0.962, "largest_force_left_eV_per_angstrom": 1.404, "dopants": {"Ce": {"effective_coordination_number": 4.88, "oxygen_bond_angstrom": 2.245, "share_of_its_oxygens_on_Si": 0.57, "share_of_its_oxygens_on_Hf": 0.54}, "Lu": {"effective_coordination_number": 4.7, "oxygen_bond_angstrom": 2.194, "share_of_its_oxygens_on_Si": 0.8, "share_of_its_oxygens_on_Hf": 0.3}}, "Si_O_Si_bridges": 36, "oxygens_on_one_Si": 25, "O_O_bonds": 0}, "structure_from_the_learned_potentials": {"cell_angstrom": [10.5, 10.5, 29.0], "elements": "Si O O O O O Si Si Si O O Si O O O O Si O Si O O Si Si O O O Si O O Si O O Si Si O Si O Si O O Si Si Si O O O O O Si O O O O O O O O O Si O O O Si O Si O Si O O O Si O Hf Hf Hf O O O O O O O O O O O O Hf Hf Hf O O Hf Hf Hf O Hf Hf O Hf Hf O O O O O Hf O O O Hf Hf O Hf O O O Hf O Hf O O O O O O O O Hf O O O O O O Hf Hf Hf O Hf O O O O O O O O O O O O Lu O O Ce Ce O O O Ce O Lu Ce Ce O Ce", "tags": "11100010111010010101100000010100011110001100100101010010101101101001010122221122211221111112112221212121112211112111221221111222221221212221112211111111111111111111111", "positions_angstrom": [[0.382, 6.792, 16.243], [9.192, 4.877, 9.557], [7.749, 9.487, 9.596], [1.648, 9.165, 5.443], [3.771, 7.743, 5.066], [7.476, 1.032, 5.706], [6.688, 0.636, 13.461], [8.667, 5.42, 8.12], [4.669, 1.132, 17.526], [0.889, 3.205, 11.492], [6.724, 3.773, 10.692], [5.131, 8.196, 5.852], [5.131, 1.148, 13.594], [7.151, 5.95, 8.0], [3.136, 3.356, 7.009], [5.987, 7.578, 11.415], [9.757, 3.975, 6.097], [0.856, 4.519, 18.296], [4.71, 3.02, 6.981], [4.468, 2.428, 10.951], [1.812, 4.309, 9.187], [0.182, 9.459, 6.059], [2.316, 7.725, 5.762], [6.136, 0.165, 7.729], [9.752, 8.157, 5.722], [8.655, 4.036, 7.286], [6.038, 0.501, 6.169], [5.217, 9.798, 10.136], [9.465, 2.635, 5.292], [1.594, 4.506, 10.78], [4.958, 1.707, 6.043], [1.26, 6.576, 5.343], [10.224, 6.617, 5.907], [4.656, 8.449, 10.898], [5.789, 0.838, 16.357], [5.761, 2.687, 9.994], [7.806, 5.213, 18.294], [5.891, 5.716, 7.011], [1.317, 1.88, 8.31], [0.708, 3.971, 6.814], [6.491, 10.376, 9.272], [9.518, 5.717, 10.944], [0.189, 0.71, 8.469], [9.818, 6.382, 7.479], [8.244, 7.257, 13.246], [0.458, 9.828, 7.635], [9.933, 0.17, 5.344], [6.795, 1.426, 9.822], [9.016, 1.282, 6.06], [0.64, 5.767, 11.074], [6.062, 6.858, 5.837], [2.791, 2.62, 13.024], [9.345, 1.273, 7.68], [4.539, 5.926, 7.902], [3.758, 7.641, 9.765], [2.402, 7.455, 7.372], [10.445, 7.597, 14.934], [9.585, 5.311, 5.169], [3.85, 3.423, 12.058], [4.994, 4.029, 13.042], [4.741, 8.423, 7.423], [3.836, 8.838, 12.222], [1.049, 2.686, 13.186], [5.104, 2.772, 8.525], [8.979, 8.045, 14.426], [5.697, 9.625, 5.346], [1.774, 3.389, 7.879], [3.08, 4.686, 11.391], [5.662, 4.224, 6.411], [4.589, 6.293, 17.682], [3.788, 7.325, 8.179], [10.057, 1.808, 12.884], [4.453, 4.405, 23.495], [7.953, 9.658, 23.513], [6.203, 1.741, 22.398], [7.953, 0.626, 22.12], [2.723, 7.071, 20.264], [0.752, 4.035, 14.067], [6.205, 8.363, 23.882], [4.454, 3.152, 21.91], [7.957, 8.407, 21.927], [5.801, 4.452, 19.894], [9.436, 2.534, 15.906], [6.201, 5.552, 23.927], [6.2, 0.306, 23.934], [2.59, 9.255, 15.599], [3.31, 1.114, 16.636], [4.412, 5.961, 19.669], [1.826, 10.379, 17.23], [0.957, 3.052, 19.729], [1.172, 1.629, 14.591], [4.453, 0.625, 22.113], [7.533, 2.221, 16.426], [3.368, 7.639, 16.628], [4.453, 9.659, 23.51], [0.953, 0.626, 22.113], [0.953, 4.406, 23.5], [7.64, 3.56, 19.857], [4.455, 8.405, 21.926], [9.792, 0.811, 14.779], [7.952, 4.405, 23.498], [9.568, 4.281, 20.053], [2.703, 0.309, 23.931], [8.034, 7.878, 15.777], [0.648, 9.987, 19.031], [4.888, 2.695, 17.856], [2.705, 6.995, 22.407], [9.7, 3.113, 23.873], [9.891, 1.744, 20.213], [6.343, 8.557, 17.891], [4.427, 2.787, 19.834], [1.1, 8.162, 19.656], [9.706, 8.365, 23.883], [9.729, 5.694, 18.644], [7.514, 0.54, 12.08], [9.872, 5.516, 16.439], [7.954, 5.88, 22.115], [9.702, 1.744, 22.402], [1.932, 6.38, 16.044], [9.705, 6.996, 22.408], [2.705, 5.554, 23.928], [8.238, 9.971, 19.407], [2.632, 8.678, 18.146], [9.978, 7.065, 20.164], [0.878, 1.89, 17.98], [2.704, 3.114, 23.865], [0.948, 3.153, 21.916], [9.704, 0.308, 23.934], [2.703, 1.742, 22.396], [7.953, 3.153, 21.913], [6.306, 1.956, 20.339], [9.703, 5.554, 23.928], [0.955, 5.878, 22.114], [3.174, 4.368, 19.694], [0.954, 8.404, 21.926], [6.763, 9.385, 16.183], [0.953, 9.66, 23.509], [6.204, 6.996, 22.406], [6.202, 3.111, 23.867], [9.531, 0.654, 18.462], [2.628, 1.903, 20.276], [5.981, 7.208, 20.281], [4.454, 5.878, 22.109], [2.703, 8.366, 23.88], [0.264, 7.42, 17.776], [8.866, 7.138, 10.769], [9.181, 9.568, 13.887], [6.435, 9.621, 14.048], [6.422, 3.79, 15.946], [0.075, 10.384, 16.427], [8.21, 0.224, 16.736], [3.078, 3.963, 15.812], [4.147, 9.643, 14.075], [10.181, 0.779, 10.017], [7.67, 1.493, 14.438], [0.898, 3.647, 16.151], [6.388, 9.359, 19.873], [4.715, 0.277, 18.863], [8.126, 2.341, 18.324], [4.996, 8.266, 15.614], [6.765, 5.607, 12.489], [6.272, 5.943, 14.498], [7.871, 8.779, 11.565], [4.467, 2.924, 15.017], [6.624, 5.974, 16.53], [8.789, 4.73, 12.05], [8.905, 2.218, 11.042]]}, "structure_after_r2SCAN": {"cell_angstrom": [10.5, 10.5, 29.0], "elements": "Si O O O O O Si Si Si O O Si O O O O Si O Si O O Si Si O O O Si O O Si O O Si Si O Si O Si O O Si Si Si O O O O O Si O O O O O O O O O Si O O O Si O Si O Si O O O Si O Hf Hf Hf O O O O O O O O O O O O Hf Hf Hf O O Hf Hf Hf O Hf Hf O Hf Hf O O O O O Hf O O O Hf Hf O Hf O O O Hf O Hf O O O O O O O O Hf O O O O O O Hf Hf Hf O Hf O O O O O O O O O O O O Lu O O Ce Ce O O O Ce O Lu Ce Ce O Ce", "tags": "11100010111010010101100000010100011110001100100101010010101101101001010122221122211221111112112221212121112211112111221221111222221221212221112211111111111111111111111", "positions_angstrom": [[0.403, 6.618, 16.199], [9.25, 4.753, 9.499], [7.809, 9.522, 9.554], [1.648, 9.165, 5.443], [3.771, 7.743, 5.066], [7.476, 1.032, 5.706], [6.796, 0.526, 13.443], [8.667, 5.42, 8.12], [4.924, 0.764, 17.347], [0.92, 3.131, 11.469], [6.59, 3.894, 10.651], [5.131, 8.196, 5.852], [5.232, 1.037, 13.468], [7.151, 5.95, 8.0], [3.136, 3.356, 7.009], [6.039, 7.574, 11.369], [9.757, 3.975, 6.097], [0.895, 4.317, 18.257], [4.71, 3.02, 6.981], [4.465, 2.387, 10.93], [1.838, 4.3, 9.197], [0.182, 9.459, 6.059], [2.316, 7.725, 5.762], [6.136, 0.165, 7.729], [9.752, 8.157, 5.722], [8.655, 4.036, 7.286], [6.038, 0.501, 6.169], [5.274, 9.797, 10.132], [9.465, 2.635, 5.292], [1.602, 4.462, 10.786], [4.958, 1.707, 6.043], [1.26, 6.576, 5.343], [10.224, 6.617, 5.907], [4.71, 8.443, 10.871], [5.884, 0.763, 16.019], [5.748, 2.708, 9.982], [7.869, 4.913, 18.217], [5.891, 5.716, 7.011], [1.317, 1.88, 8.31], [0.708, 3.971, 6.814], [6.53, 10.403, 9.264], [9.512, 5.557, 10.899], [0.189, 0.71, 8.469], [9.818, 6.382, 7.479], [8.421, 7.157, 13.096], [0.458, 9.828, 7.635], [9.933, 0.17, 5.344], [6.819, 1.461, 9.85], [9.016, 1.282, 6.06], [0.618, 5.709, 11.084], [6.062, 6.858, 5.837], [2.835, 2.515, 12.998], [9.345, 1.273, 7.68], [4.539, 5.926, 7.902], [3.782, 7.646, 9.767], [2.402, 7.455, 7.372], [10.543, 7.431, 14.865], [9.585, 5.311, 5.169], [3.865, 3.368, 12.052], [5.008, 3.951, 13.046], [4.741, 8.423, 7.423], [3.894, 8.794, 12.209], [1.117, 2.585, 13.169], [5.104, 2.772, 8.525], [9.105, 7.936, 14.316], [5.697, 9.625, 5.346], [1.774, 3.389, 7.879], [3.075, 4.646, 11.434], [5.662, 4.224, 6.411], [4.662, 6.099, 17.616], [3.788, 7.325, 8.179], [10.152, 1.695, 12.858], [4.514, 4.103, 23.42], [8.014, 9.355, 23.439], [6.263, 1.438, 22.324], [8.014, 0.323, 22.046], [2.766, 6.813, 20.181], [0.812, 3.936, 14.034], [6.265, 8.061, 23.808], [4.515, 2.85, 21.836], [8.017, 8.104, 21.853], [5.848, 4.223, 19.815], [9.508, 2.388, 15.925], [6.261, 5.25, 23.853], [6.26, 0.004, 23.86], [2.662, 9.01, 15.522], [3.472, 0.785, 16.661], [4.436, 5.726, 19.579], [1.924, 10.119, 17.165], [1.033, 2.813, 19.671], [1.239, 1.516, 14.573], [4.514, 0.322, 22.038], [7.587, 2.098, 16.389], [3.436, 7.398, 16.541], [4.513, 9.357, 23.435], [1.013, 0.324, 22.039], [1.013, 4.104, 23.426], [7.69, 3.292, 19.801], [4.516, 8.102, 21.852], [9.86, 0.683, 14.76], [8.012, 4.102, 23.424], [9.614, 4.036, 20.001], [2.763, 0.007, 23.856], [8.128, 7.787, 15.613], [0.81, 9.781, 18.945], [5.144, 2.224, 17.914], [2.765, 6.693, 22.333], [9.76, 2.811, 23.799], [9.994, 1.488, 20.121], [6.925, 7.846, 17.736], [4.484, 2.609, 19.782], [1.158, 7.943, 19.601], [9.766, 8.063, 23.809], [9.769, 5.467, 18.614], [7.624, 0.445, 12.049], [9.859, 5.369, 16.4], [8.014, 5.578, 22.04], [9.763, 1.441, 22.328], [1.946, 6.136, 16.036], [9.765, 6.694, 22.334], [2.765, 5.251, 23.854], [8.579, 9.62, 19.264], [2.729, 8.405, 18.065], [10.016, 6.838, 20.112], [0.993, 1.69, 17.907], [2.765, 2.811, 23.791], [1.009, 2.851, 21.842], [9.765, 0.006, 23.86], [2.764, 1.44, 22.322], [8.013, 2.851, 21.839], [6.33, 1.673, 20.266], [9.763, 5.251, 23.854], [1.015, 5.576, 22.04], [3.213, 4.134, 19.567], [1.014, 8.101, 21.852], [6.822, 9.19, 16.233], [1.014, 9.358, 23.435], [6.264, 6.693, 22.332], [6.262, 2.809, 23.793], [9.681, 0.489, 18.316], [2.727, 1.628, 20.176], [6.087, 6.897, 20.202], [4.515, 5.576, 22.035], [2.764, 8.063, 23.806], [0.297, 7.239, 17.731], [8.701, 6.892, 10.674], [9.341, 9.459, 13.792], [6.567, 9.521, 14.045], [6.427, 3.656, 15.923], [0.157, 10.224, 16.375], [8.266, 0.085, 16.629], [3.175, 3.663, 15.907], [4.268, 9.517, 14.074], [10.208, 0.752, 10.026], [7.788, 1.449, 14.351], [0.973, 3.506, 16.128], [6.827, 8.831, 19.761], [5.454, -0.556, 18.14], [8.202, 2.08, 18.286], [5.113, 8.085, 15.62], [6.795, 5.541, 12.382], [6.459, 5.805, 14.381], [7.956, 8.694, 11.476], [4.573, 2.749, 14.957], [6.8, 5.886, 16.502], [8.829, 4.509, 11.982], [8.967, 2.13, 11.089]]}, "run_times": ["melt and quench of 2 cells with the learned potential PET-MAD, 64 runs (167 atoms): 2,022 to 11,481 s each on 4 vCPUs (AMD EPYC, Intel Xeon).", "r²SCAN relaxation, 128 runs (167 atoms): 419 to 11,751 s each on 16 vCPUs (AMD EPYC, Intel Xeon).", "HSE06 single point, 4 runs (167 atoms): 603 to 1,278 s each on 16 vCPUs (AMD EPYC, Intel Xeon)."]}